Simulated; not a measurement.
{"formula": "CsMn2PuCl8", "space_group": "R-3", "property": "relaxed structure and formation energy", "method": {"name": "r²SCAN+U (U = 1.7 eV on Mn and 1 eV on Pu)", "program": "dft", "known_error": "On 18 oxides and halides of Np and Pu in our tests, each left out of the fit of its elements' energies, it missed measured formation enthalpies by 0.04 eV per atom on average, but, partly against estimated enthalpies, it put some halides 0.05 to 0.27 too low."}, "notes": ["A learned potential took the relaxation's first steps, and DFT finished it. No distortion of lower symmetry was looked for, except any that an order of spins or orbitals brings, so the crystal may be unstable against one.", "The values with spin–orbit coupling rest on a further run, with no atom moved and the spins started along c. All the others leave it out.", "The hull is built from a list of measured and predicted phases of these elements, in the same method. Most of those were relaxed by a learned potential and then loosely by DFT, which in a few left the potential's cell as it was.", "The energies of the metals with a U, and of O₂, F₂ and Cl₂, each have a shift that is fitted to measured formation enthalpies.", "The density takes Pu's mass number as 244.", "A label such as Cl1 counts that element's sites, in the structure's order.", "The formation energy is relative to bcc Cs, Mn's fitted energy, Pu's fitted energy and Cl₂'s fitted energy.", "Our list of phases has no other structure of this formula, so none was compared.", "The moments on plutonium are the spins alone, without the orbital moment, which opposes the spin and is usually as large or larger. The real moments on plutonium, and their order, may be quite different, or they may vanish. With five 5f electrons plutonium's real moment is about 1 μB at most, and with six it is zero, so a larger spin here doesn't mean a larger real moment.", "Plutonium has no stable isotope, so this crystal is radioactive.", "The formation energy isn't corrected for spin–orbit coupling.", "In our tests on five chlorides and bromides, the gap in r²SCAN with a U was up to 1.5 eV too narrow.", "With spin–orbit coupling a gap in r²SCAN+U is usually too narrow, so it needn't be nearer the real one than the gap without.", "r²SCAN+U can choose the wrong magnetic order, or give one to a crystal that really has none."], "caution": "Some of these results are doubtful; see the notes after them.", "values": {"formation_energy_eV_per_atom": -1.975, "energy_above_hull_meV_per_atom": 74, "band_gap_eV": 2.03, "gap_is_direct": true, "least_direct_gap_eV": 2.03, "density_g_per_cm3": 3.52, "volume_Å3_per_atom": 30.33, "magnetic_order": "ferromagnetic", "kind_of_order_is_decided_in_this_method": false, "net_moment_μB_per_formula_unit": 15.0, "band_gap_with_spin_orbit_eV": 1.87, "dimensions_of_bonding": 3, "is_polar": false, "nearest_neighbours_Å": {"Mn–Cl": 2.29, "Pu–Cl": 2.74, "Cs–Cl": 3.82}, "neighbours": {"Cs": "12 Cl (6 at 3.82 and 6 at 3.85 Å) [CsCl₁₂ cuboctahedron]", "Mn": "4 Cl (1 at 2.29 and 3 at 2.41 Å) [MnCl₄ tetrahedron]", "Pu": "6 Cl at 2.74 Å [PuCl₆ octahedron]", "Cl1": "1 Mn at 2.29 Å and 3 Cs at 3.82 Å", "Cl2": "1 Mn at 2.41 Å, 1 Pu at 2.74 Å and 1 Cs at 3.85 Å"}, "lowest_mixture_of_other_formulas": [{"formula": "CsMn4Cl9", "space_group": "I4_1/a", "share_of_atoms": 0.389, "formation_energy_eV_per_atom": -1.755, "structure_is_from": "the Materials Project"}, {"formula": "PuCl3", "space_group": "P6_3/m", "share_of_atoms": 0.333, "formation_energy_eV_per_atom": -2.461, "structure_is_from": "the Materials Project"}, {"formula": "CsMnCl3", "space_group": "R-3m", "share_of_atoms": 0.278, "formation_energy_eV_per_atom": -1.964, "structure_is_from": "the Materials Project"}], "energy_above_that_mixture_meV_per_atom": 74}, "structure": {"cell": {"a": 6.616, "c": 28.803}, "sites": [["Cs", "3a", 0, 0, 0], ["Mn", "6c", 0, 0, 0.2515], ["Pu", "3b", 0, 0, 0.5], ["Cl", "6c", 0, 0, 0.3309], ["Cl", "18f", -0.01, 0.3352, 0.2221]], "relaxed_in": "r²SCAN+U (U = 1.7 eV on Mn and 1 eV on Pu)", "before_relaxation": {"source": "a calculated one from the Alexandria database", "space_group": "R-3", "cell": {"a": 6.643, "c": 30.832}, "sites": [["Cs", "3a", 0, 0, 0], ["Mn", "6c", 0, 0, 0.2464], ["Pu", "3b", 0, 0, 0.5], ["Cl", "6c", 0, 0, 0.32], ["Cl", "18f", 0.0025, 0.3391, 0.2205]]}}, "notes_on_the_results": {"notes": ["Through its 4 Cl, Mn shares corners with 3 Pu. Through its 6 Cl, Pu shares corners with 6 Mn. That count leaves out Cs.", "The magnetic order is undecided, since the lowest states are too close to rank with confidence.", "An order of the f orbitals strains the crystal by up to 0.3%, which is averaged out in the structure that is given. Before that averaging, Pu has 6 Cl (4 at 2.74 and 2 at 2.76 Å).", "Occupations of the d and f shells' natural orbitals, out of 1 for each spin, with U = 1.7 eV on Mn and 1 eV on Pu: Mn, majority 1.00 × 2, 0.99 × 3 and minority 0.08, 0.07 × 2, 0.03 × 2; Pu, majority 1.00, 0.99 × 4, 0.07 × 2 and minority 0.04 × 2, 0.03, 0.01 × 3, 0.00. These 5f orbitals are found without spin–orbit coupling, which would mix them, so the real states are combinations of them.", "The electrons with a U may settle in several states, and this is the lowest that a search found in this cell. The orbitals with a U have less symmetry than the starting structure, and the atoms were free to follow.", "The band gap is direct, at the zone-boundary point k = (0.5, 0, 0.5). Both edges of the gap belong to the majority spin. Here k is in the reciprocal axes of the conventional cell."]}, "run_times": {"relaxation_and_ground_state": ["The learned potential PET-OMat, first guess at the structure, which DFT may not use (12 atoms): 9 s on 4 vCPUs (Intel Xeon).", "r²SCAN+U single point, 9 runs (12 atoms, spin-polarised): from 42 s (18 k-points, light settings) to 10 min (32 k-points) on 4 vCPUs (Intel Xeon), summing to 23 min.", "r²SCAN+U single point, 18 runs (spin-polarised): from 27 s (24 atoms, 16 k-points, light settings) to 28 min (48 atoms, 36 k-points) on 16 vCPUs, summing to 43 min.", "r²SCAN+U search for the lowest filling of the orbitals, 3 runs (12 atoms, spin-polarised, light settings): from 66 s (12 k-points) to 11 min (16 k-points) on 4 vCPUs (Intel Xeon), summing to 19 min.", "r²SCAN+U relaxation, 6 runs (spin-polarised): from 1.7 min (12 atoms, 108 k-points, 2 steps) to 6.2 min (12 atoms, 144 k-points, 2 steps) on 16 vCPUs, summing to 22 min.", "r²SCAN+U single point with band energies, 3 runs (12 atoms, spin-polarised): from 32 s (18 k-points, bands at 17 k-points) to 2.9 min (144 k-points, bands at 74 k-points) on 16 vCPUs (Intel Xeon), summing to 5.7 min.", "r²SCAN+U+SOC single point with band energies, 2 runs (12 atoms, 18 k-points): 3.2 min (bands at 17 k-points) and 14 min (with a search for the band edges over many further k-points) on 16 vCPUs (Intel Xeon).", "Together these used 26 vCPU-hours."]}}